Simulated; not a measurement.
{"step": "MoO(C2H5)Cl2* → MoOCl2* + C2H5*", "face": "Mo(110)", "about": "Part of a network of reactions for the thermal atomic layer deposition of Mo on itself. The slab was cut from the crystal at rev-vdW-DF2's lattice (a = 3.149 Å), and is 6.7 Å thick, with its lowest 50% of atoms held. In rev-vdW-DF2's tests of this slab with Cl, CO and an adatom, a finer k-mesh than the energies' moved an energy of adsorption by up to 0.03 eV (1.5%), a wider cell (where the site was the same) by 0.02 eV (0.8%), and more held layers by 0.02 eV (0.9%), where the percentages are of those energies' mean size. ", "method": "Plane-wave PAW DFT in our DFT code. rev-vdW-DF2 made the structures and vibrations, from starts that learned potentials proposed, and r²SCAN+rVV10, optB88-vdW and RPBE are single points on those structures. optB88-vdW is close kin to rev-vdW-DF2, so their agreement shows little, and RPBE has no dispersion, so it binds large fragments too weakly. A star marks what is adsorbed. Each fragment is alone in its cell on a clean face, where a film that grows is crowded and rough. Energies are electronic, with no zero-point energy unless they say so. The slab is Mo64, with its lowest 32 atoms held, in a cell of 1.12 nm² by 25 Å, with a dipole correction. Its k-mesh is 2×2 shifted for structures and 3×3 for energies, which are extrapolated from a Gaussian smearing of 0.2 eV. Each energy had a search for lower electronic states. rev-vdW-DF2's also tested for a magnet, and the other methods have spin only where it found one. Wavenumbers are with the slab held still, so by the reduced mass the stretch of a bond to one of its atoms is too low, by up to about half where that atom is much the lighter. Reactants and products are each at their lowest found, and apart, from runs that aren't among those timed here. Atoms count as bonded within 1.22 times the sum of their covalent radii plus 0.1 Å, and hollows of different stacking aren't told apart.", "search": "The learned potential PET-MAD began 18 scans and 40 guesses with the bonds half made, and refined the lowest, which it also tried at 24 other places. Another learned potential climbed from 32 copies of the lowest tops. DFT tried 3 of the lowest paths, and a lower one may exist. Moves between sites and conformers are taken to be faster than the step. One calculator jumped between all these structures, which is the likely cause of any warning on its trajectory's energy.", "known_errors": ["Against 15 barriers of small molecules on Ru, Rh, Ir and NiAl, derived from measurements (three are those of functionals that match molecular beams, one of them RPBE), the mean absolute error was 0.41 eV (46% of the mean size) in rev-vdW-DF2, 0.50 (55%) in r²SCAN+rVV10, 0.35 (39%) in optB88-vdW and 0.16 (18%) in RPBE. On average rev-vdW-DF2 put the 7 from the gas 0.56 eV (77%) too low, the 5 splittings on the surface 0.29 eV (31%) too low and the 3 recombinations 0.28 eV (22%) too high. In rev-vdW-DF2, 29 differences between them of over 0.2 eV (0.87 on average) were 58% off, and 86% had the right sign. So rev-vdW-DF2 missed our pass mark (0.2 eV and 25%, with differences under 50% off and 85% right in sign). RPBE met it. Trends between faces are barely tested. No measured case had a halogen, a precursor or a large ligand, or was on Mo or a silicide.", "In all 26 whole reactions that were checked against tabulated enthalpies (of metal halides, carbonyls and RuO₄), all four methods put the way from the gaseous precursor to the film too far uphill, by a mean 1.6 to 1.9 eV a molecule (47% to 57% of the mean size). Their spread doesn't show this error, and how it's shared among the steps is unknown.", "A random 162 steps were searched again on PET-MAD alone, about three times as hard and from another seed. In rev-vdW-DF2 its top was over 0.1 eV lower (about 14% of a typical barrier) in 24, and that much higher in 11. Only 10 of the lower ones were converged saddles that lead to the products, and those were at most 0.5 eV lower.", "As a test of the program alone, VASP made r²SCAN+rVV10 single points on the same structures for 1099 steps of smaller fragments without spin. Its barriers differed from our DFT code's by a mean 0.004 eV (0.6% of their mean size), and by at most 0.03."], "outcome": "The top is a saddle that was converged on DFT's forces, with a negative curvature along its mode. DFT relaxations from its two sides gave the structures before and after it. Those could stop at 0.05 eV/Å, so either may be a shelf and no true minimum. The saddle's mode hardly changes the reacting Mo–C distance, so it's mainly another motion, such as a turn, a slide or an approach to the slab.", "top_above_the_reactants_eV": {"rev-vdW-DF2": 0.31, "r²SCAN+rVV10": 0.38, "optB88-vdW": 0.32, "RPBE": 0.41, "range": "0.10 eV, 28% of their mean size (0.07 eV without RPBE)"}, "reaction_energy_eV": {"rev-vdW-DF2": -0.28, "r²SCAN+rVV10": -0.25, "optB88-vdW": -0.26, "RPBE": -0.35, "range": "0.10 eV, 35% of their mean size (0.03 eV without RPBE)", "signs": "agree"}, "rates": {"about": "By transition-state theory, at kT/h over the highest in free energy of the top and the two sides, with no tunnelling, diffusion or count of equivalent paths. Where two fragments meet, a constant is per site, and is to be multiplied by both coverages. The adsorbate's atoms vibrate harmonically on a rigid slab, with imaginary modes and those under 50 cm⁻¹ raised to that, which understates the entropy of what is loosely bound.", "°C": [200, 300, 400], "forward": {"rev-vdW-DF2_zero_point_change_to_the_top_eV": -0.02, "rev-vdW-DF2_prefactor_over_the_top_at_300_°C_per_s": "1.5e+12", "log10_rate_constant_per_s": {"rev-vdW-DF2": [9.1, 9.7, 10.0], "r²SCAN+rVV10": [8.4, 9.0, 9.5], "optB88-vdW": [9.0, 9.6, 10.0], "RPBE": [8.0, 8.7, 9.2], "range": [1.1, 1.0, 0.8], "range_without_RPBE": [0.7, 0.7, 0.5]}}, "backward": {"rev-vdW-DF2_zero_point_change_to_the_top_eV": 0.0, "rev-vdW-DF2_prefactor_over_the_top_at_300_°C_per_s": "3.9e+12", "log10_rate_constant_per_s": {"rev-vdW-DF2": [6.2, 7.4, 8.2], "r²SCAN+rVV10": [5.8, 7.0, 7.9], "optB88-vdW": [6.4, 7.5, 8.3], "RPBE": [4.4, 5.8, 6.9], "range": [2.0, 1.7, 1.4], "range_without_RPBE": [0.6, 0.5, 0.4]}}}, "in_rev-vdW-DF2": {"apart": {"MoO(C2H5)Cl2*": "Mo to 4 Mo; C to 1 Mo; Cl to 2 Mo; Cl to 3 Mo; O to 3 Mo", "MoOCl2*": "Mo to 4 Mo; Cl to 1 Mo (×2); O to 3 Mo", "C2H5*": "C to 3 Mo; H to 1 Mo (×3); C to 1 Mo"}, "along_the_path": {"before": {"eV_against_the_top_on_the_structures_mesh": -0.05, "parting_Mo1–C2_Å": 2.54, "bonded": "Mo to 4 Mo; C to 2 Mo; H to 1 Mo; Cl to 3 Mo; Cl to 2 Mo; O to 2 Mo"}, "top": {"eV_against_the_top_on_the_structures_mesh": 0.0, "parting_Mo1–C2_Å": 2.63, "bonded": "Mo to 4 Mo; C to 2 Mo; H to 1 Mo; Cl to 3 Mo (×2); O to 2 Mo"}, "after": {"eV_against_the_top_on_the_structures_mesh": -0.84, "parting_Mo1–C2_Å": 3.88, "bonded": "Mo to 4 Mo; C to 2 Mo; C to 1 Mo; H to 1 Mo; Cl to 3 Mo (×2); O to 2 Mo"}}, "at_the_top": {"bonds_to_the_slab_Å": {"Mo1–Mo(s)": [2.41, 2.56, 2.65, 3.18], "C2–Mo(s)": [2.33, 2.49], "H3–Mo(s)": [2.04], "Cl9–Mo(s)": [2.65, 2.66, 2.71], "Cl10–Mo(s)": [2.54, 2.61, 2.94], "O11–Mo(s)": [2.02, 2.17]}, "own_bonds_Å": {"Mo1–C2": 2.63, "C2–H3": 1.15, "C2–C5": 1.53, "Mo1–Cl9": 2.69, "Mo1–Cl10": 2.84, "Mo1–O11": 2.01}, "bader_charge_e": -2.03, "bader_charges_e": {"Mo1": 0.73, "C2": -0.37, "C5": 0.02, "Cl9": -0.64, "Cl10": -0.61, "O11": -1.07}, "work_function_eV": {"clean": 4.84, "with_it": 4.23}, "d_band_centre_of_the_bonded_atoms_when_clean_eV": -0.21, "largest_move_of_a_slab_atom_Å": 0.2, "wavenumbers_cm-1": "62i 83 86 105 127 134 137 145 177 196 212 218 230 283 299 354 454 499 622 895 945 967 1143 1152 1344 1395 1421 1428 2395 2606 2880 2942 3003", "structure_Å": "Mo1 0.00 0.00 1.85; C2 -0.77 -2.51 2.13; H3 -0.21 -3.51 2.05; H4 0.05 -2.01 2.74; C5 -1.98 -2.72 3.06; H6 -2.54 -1.78 3.21; H7 -1.66 -3.10 4.04; H8 -2.68 -3.46 2.63; Cl9 2.66 -0.30 2.11; Cl10 0.52 2.78 2.11; O11 -2.00 0.03 1.69; Mo(s) -1.37 -1.38 0.18; Mo(s) -2.36 1.26 0.13; Mo(s) 1.38 -1.32 0.02; Mo(s) 0.49 1.36 -0.08; Mo(s) -0.44 -3.84 0.05; Mo(s) 4.11 -1.35 0.06; Mo(s) 3.23 1.25 0.02; Mo(s) 2.28 3.81 -0.01; Mo(s) -0.54 3.89 0.08"}}, "notes": ["Past the top further bonds part, to give MoOCl* + C2H5* + Cl*, so the path doesn't end at the equation's products, and any backward rate follows only from detailed balance."], "run_times": ["a search for a fragment's poses with the learned potential PET-MAD (75 atoms): 792 s on 16 vCPUs (Intel Xeon).", "a search for a step's saddles with the learned potential PET-MAD (75 atoms): 1,391 s on 16 vCPUs (Intel Xeon).", "rev-vdW-DF2 search for a saddle and its ends in our DFT code, with the learned potential PET-MAD choosing the steps, 2 runs (75 atoms): 1,292 to 3,289 s each on 16 vCPUs (AMD EPYC, Intel Xeon).", "rev-vdW-DF2 relaxation of a slab in our DFT code (64 atoms): 29 s on 16 vCPUs (AMD EPYC).", "rev-vdW-DF2 single point on a slab in our DFT code, with a search for lower electronic states, 3 runs (64 to 75 atoms): 20 to 352 s each on 16 vCPUs (AMD EPYC).", "r²SCAN+rVV10 single point on a slab in our DFT code, with a search for lower electronic states, 2 runs (64 to 75 atoms): 156 to 166 s each on 16 vCPUs (AMD EPYC).", "optB88-vdW single point on a slab in our DFT code, with a search for lower electronic states, 2 runs (64 to 75 atoms): 41 to 67 s each on 16 vCPUs (AMD EPYC).", "RPBE single point on a slab in our DFT code, with a search for lower electronic states, 2 runs (64 to 75 atoms): 45 to 46 s each on 16 vCPUs (AMD EPYC).", "searches for saddles and their ends with a learned potential, and not DFT (75 atoms): 26 s on one shared H100.", "rev-vdW-DF2 force constants of an adsorbate by finite differences in our DFT code, 2 runs (75 atoms): 476 to 543 s each on 16 vCPUs (AMD EPYC)."]}